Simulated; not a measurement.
{"formula": "As2TeSe2", "space_group": "C2/m", "property": "band gap under pressure", "method": {"name": "r²SCAN+rVV10, from cells of slightly less and more volume with the shape and atoms relaxed, at 0 K", "program": "dft", "known_error": "In our tests of r²SCAN on nine mostly stiff crystals without moments, the gap's dE/d ln V was on average 1.0 eV from the measured one and its dE/dP 7 meV per GPa, though a soft crystal's error per GPa can be many times that."}, "notes": ["Its molecules, chains or layers are only weakly bound to one another, so the modulus, and any slope per GPa, is rough.", "The slopes leave out spin–orbit coupling, which can change them.", "The remaining notes are on the crystal's structure and ground state.", "Without spin–orbit coupling, a narrow gap in r²SCAN+rVV10 of a compound of Sb, Te, Hg or Tl can be too wide as well as too narrow."], "structure": {"cell": {"a": 14.326, "b": 3.842, "c": 9.509, "beta": 94.85}, "sites": [["As", "4i", 0.1178, 0, 0.4333], ["As", "4i", 0.2952, 0, 0.8632], ["Te", "4i", 0.4737, 0, 0.7212], ["Se", "4i", 0.1373, 0, 0.9653], ["Se", "4i", 0.2662, 0, 0.3298]], "relaxed_in": "r²SCAN+rVV10", "starting_structure": "a calculated one, made by putting other elements into a structure from the Materials Project or the Crystallography Open Database and relaxing it with the learned potential PET-OMat"}, "values": {"gap_slope_with_pressure_meV_per_GPa": -118, "gap_slope_with_log_volume_eV": 2.68, "least_direct_gap_slope_with_log_volume_eV": 1.95, "hydrostatic_bulk_modulus_GPa": 22.8}, "ground_state": {"method": "r²SCAN+rVV10", "program": "dft", "energy_above_hull_meV_per_atom": 2, "band_gap_eV": 0.72, "band_gap_with_spin_orbit_eV": 0.66, "magnetic_order": "none"}, "notes_on_the_results": {"notes": ["With 2% less and more volume (steps of 0.02 in ln V), and the shape and atoms relaxed, the pressure changes by +0.50 and −0.41 GPa, which is a bulk modulus of 22.8 GPa. Each 1% of volume changes a by 0.57%, b by 0.06% and c by 0.35%, and the angles too.", "The r²SCAN+rVV10 gap changes by −56 meV when squeezed and by +51 meV when stretched, so dE/d ln V is 2.68 eV and dE/dP is −117.8 meV per GPa.", "The least direct gap changes by −40 meV when squeezed and by +38 meV when stretched, so its dE/d ln V is 1.95 eV and its dE/dP is −85.6 meV per GPa."]}, "run_times": {"this_property": ["r²SCAN+rVV10 relaxation in a fixed cell, 9 runs (10 atoms, 144 k-points): from 18 s (3 steps) to 92 s (8 steps) on 16 vCPUs (AMD EPYC), summing to 6.2 min.", "r²SCAN+rVV10 single point with band energies, 3 runs (10 atoms, 108 k-points, bands at 32 k-points): 6 to 11 s each on 16 vCPUs (AMD EPYC), summing to 27 s.", "Together these used 1.8 vCPU-hours."]}}